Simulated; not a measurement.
{"formula": "Pt12AgSb3", "space_group": "P4/mmm", "property": "electric field gradients and quadrupole couplings", "method": {"name": "r²SCAN", "program": "dft", "known_error": "These runs use's own PAW data, which differ from the ground state's."}, "notes": ["The gradients are for atoms at rest. Vzz is the tensor's principal value of largest size. A coupling is the size of eQVzz/h, for the isotope's tabulated quadrupole moment Q (Stone, IAEA, INDC(NDS)-0833, 2021). A site's number counts its element's sites in the structure's order.", "Spin–orbit coupling is left out, which can move the gradients at and beside Pt and Sb. In our tests it moved some heavy elements' by next to nothing, and Bi's in Bi₂Se₃ by over half."], "caution": "Some of these results are doubtful; see the notes after them.", "values": {"sites": {"Pt1": {"Vzz_1e21_V_per_m2": 0.72, "asymmetry": 0.0, "Vzz_axis": "along c"}, "Pt2": {"Vzz_1e21_V_per_m2": -19.7, "asymmetry": 0.0, "Vzz_axis": "along c"}, "Pt3": {"Vzz_1e21_V_per_m2": -20.4, "asymmetry": 0.0, "Vzz_axis": "along c"}, "Pt4": {"Vzz_1e21_V_per_m2": -10.0, "asymmetry": 0.08, "Vzz_axis": "at right angles to c"}, "Pt5": {"Vzz_1e21_V_per_m2": -19.5, "asymmetry": 0.03, "Vzz_axis": "at right angles to c"}, "Ag": {"Vzz_1e21_V_per_m2": 3.6, "asymmetry": 0.0}, "Sb1": {"Vzz_1e21_V_per_m2": -0.42, "asymmetry": 0.0, "isotope": "121Sb", "quadrupole_coupling_size_MHz": 5.46, "highest_NQR_line_MHz": 1.64}, "Sb2": {"Vzz_1e21_V_per_m2": -0.78, "asymmetry": 0.0, "isotope": "121Sb", "quadrupole_coupling_size_MHz": 10.2, "highest_NQR_line_MHz": 3.06}}}, "structure": {"cell": {"a": 4.033, "c": 16.165}, "sites": [["Pt", "1a", 0, 0, 0], ["Pt", "1b", 0, 0, 0.5], ["Pt", "2g", 0, 0, 0.2564], ["Pt", "4i", 0, 0.5, 0.1225], ["Pt", "4i", 0, 0.5, 0.3771], ["Ag", "1c", 0.5, 0.5, 0], ["Sb", "1d", 0.5, 0.5, 0.5], ["Sb", "2h", 0.5, 0.5, 0.2341]], "relaxed_in": "r²SCAN", "starting_structure": "a calculated one from the Alexandria database"}, "ground_state": {"method": "r²SCAN", "program": "dft", "energy_above_hull_meV_per_atom": 66, "magnetic_order": "none"}, "notes_on_the_results": {"notes": ["By Löwdin's projections in the DFT code, Pt2's d orbitals hold 9.10 electrons, and dxy + dx²−y² − (dxz + dyz)/2 − dz² is 0.00, with z along the axis of Vzz; Pt3's d orbitals hold 9.11 electrons, and dxy + dx²−y² − (dxz + dyz)/2 − dz² is −0.02, with z along the axis of Vzz; Pt5's d orbitals hold 9.10 electrons, and dxy + dx²−y² − (dxz + dyz)/2 − dz² is +0.02, with z along the axis of Vzz. These counts move charge from anions to cations, so they compare only between sites with like neighbours, and to about 0.03 electron. A positive imbalance makes Vzz more positive, but uneven p orbitals, which aren't counted, often outweigh it.", "The gradient at Pt1, Pt2, Pt3, Pt4 and Pt5 is what is left of large parts that cancel.", "At Ag, Sb1 and Sb2, a coarser mesh of k-points may change the gradient by up to a quarter, or by 0.04 × 10²¹ V/m² where it is small.", "We haven't compared a gradient at Pt1, Pt2, Pt3, Pt4 and Pt5 with measurement, so the known error doesn't cover it."]}, "run_times": {"this_property": ["r²SCAN single point with electric field gradients (16 atoms, 726 k-points): 2.0 min on 4 vCPUs (Intel Xeon).", "r²SCAN single point with electric field gradients on a coarser k-mesh as a check (16 atoms, 324 k-points): 43 s on 4 vCPUs (Intel Xeon).", "r²SCAN single point (16 atoms, 864 k-points): 39 s on 16 vCPUs (Intel Xeon).", "Together these used 21 vCPU-minutes."]}}